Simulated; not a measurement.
{"formula": "Y4CoAg3", "space_group": "P4/mmm", "property": "magnetic moments under pressure", "method": {"name": "r²SCAN, from cells of slightly less and more volume with the shape and atoms relaxed, at 0 K", "program": "dft", "known_error": "In our tests of r²SCAN on three strongly magnetic metals, the net moment's fall with pressure was within 12% of the measured one in two of them, but three times too small in YFe₂, and in 29 crystals whose d ln m/d ln V was 1 or more, another meta-GGA found no magnetic order in half, and typically differed by a factor of two in the rest."}, "notes": ["The remaining notes are on the crystal's structure and ground state.", "r²SCAN puts the magnetic metals Cr, Fe and Co too low in energy beside many of their compounds, so one that has been made can seem unstable, most of all where that element is among its competing phases.", "r²SCAN can give a metal moments that are too large, or that the real one lacks, and can choose the wrong order."], "caution": "The crystal's structure or ground state is in some doubt; see the notes after the results.", "values": {"log_moment_slope_with_log_volume": 0.9, "hydrostatic_bulk_modulus_GPa": 72.3}, "structure": {"cell": {"a": 3.551, "c": 14.456}, "sites": [["Y", "2g", 0, 0, 0.1127], ["Y", "2g", 0, 0, 0.3722], ["Co", "1c", 0.5, 0.5, 0], ["Ag", "1d", 0.5, 0.5, 0.5], ["Ag", "2h", 0.5, 0.5, 0.2434]], "relaxed_in": "r²SCAN", "starting_structure": "a calculated one from the Alexandria database"}, "ground_state": {"method": "r²SCAN", "program": "dft", "energy_above_hull_meV_per_atom": 5, "magnetic_order": "ferromagnetic", "kind_of_order_is_decided_in_this_method": false}, "notes_on_the_results": {"notes": ["With 2% less and more volume (steps of 0.02 in ln V), and the shape and atoms relaxed, in the same magnetic order, the pressure changes by +1.51 and −1.38 GPa, which is a bulk modulus of 72.3 GPa. Each 1% of volume changes a by 0.35% and c by 0.31%.", "The integral of the spin density's size, which is 0.33 μB per atom, changes by −1.88% when squeezed and by +1.73% when stretched, so d ln m/d ln V is 0.90. The net moment changes by −0.015 and +0.016 μB per formula unit.", "The remaining notes are on the crystal's structure and ground state.", "The magnetic order is undecided, since the lowest states are too close to rank with confidence."]}, "run_times": {"this_property": ["r²SCAN relaxation in a fixed cell, 5 runs (8 atoms, 484 k-points, spin-polarised): from 14 s (1 step) to 27 s (3 steps) on 16 vCPUs (AMD EPYC), summing to 1.8 min."]}}